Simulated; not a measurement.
{"formula": "TiCoPtIn", "space_group": "F-43m", "property": "plasma frequency and Fermi velocity", "method": {"name": "r²SCAN", "program": "The DFT code and BoltzTraP2 26.3.1", "known_error": "In our tests on 28 metals, its plasma frequencies missed the measured ones by 13% in the median and were mostly too high, most of all in the magnets Fe and FeSn, at 1.7 and 2.6 times the measured."}, "notes": ["BoltzTraP2 interpolated the bands from 286 irreducible k-points. The sums over the Fermi surface are at 300 K, without spin–orbit coupling. The plasma frequency is Drude's, unscreened. All electrons are taken to have one mean free path λ, which isn't calculated. Correlations that make electrons heavier are left out.", "These are the figures of the magnetic order that is given, and can change much with that order.", "The remaining notes are on the crystal's structure and ground state.", "r²SCAN puts the magnetic metals Cr, Fe and Co too low in energy beside many of their compounds, so one that has been made can seem unstable, most of all where that element is among its competing phases.", "r²SCAN can give a metal moments that are too large, or that the real one lacks, and can choose the wrong order."], "caution": "The crystal's structure or ground state is in some doubt; see the notes after the results.", "structure": {"cell": {"a": 6.291}, "sites": [["Ti", "4a", 0, 0, 0], ["Co", "4c", 0.25, 0.25, 0.25], ["Pt", "4d", 0.75, 0.75, 0.75], ["In", "4b", 0.5, 0.5, 0.5]], "relaxed_in": "r²SCAN", "starting_structure": "a calculated one from the Alexandria database"}, "values": {"plasma_frequency_eV": 1.99, "rms_fermi_velocity_1e5_m_per_s": 3.14, "resistivity_times_mean_free_path_1e-16_ohm_m2": 40.2, "spin_polarisation_of_current_percent": 89}, "ground_state": {"method": "r²SCAN", "program": "dft", "energy_above_hull_meV_per_atom": 13, "magnetic_order": "ferromagnetic", "kind_of_order_is_decided_in_this_method": false}, "notes_on_the_results": {"notes": ["The mean plasma frequency is 1.94 eV for the majority spin and 0.47 eV for the minority spin, which add in squares. In these sums the two spins have 0.21 and 0.03 states per eV and atom, with root-mean-square velocities of 3.29 and 1.97 × 10⁵ m/s. With one relaxation time, the current's spin polarisation is 89%, in favour of the majority spin.", "The remaining notes are on the crystal's structure and ground state.", "The magnetic order is undecided, since the lowest states are too close to rank with confidence."]}, "run_times": {"this_property": ["r²SCAN single point with band energies, 3 runs (4 atoms, 3,456 k-points, spin-polarised): from 27 s (bands at 56 k-points) to 42 s (bands at 286 k-points) on 4 vCPUs (Intel Xeon), summing to 1.7 min.", "r²SCAN single point with band energies, 2 runs (4 atoms, 3,456 k-points, bands at 320 k-points, spin-polarised): 11 to 21 s each on 16 vCPUs.", "BoltzTraP2, band interpolation and Boltzmann transport, 3 runs (4 atoms, 7 bands): from 7 s (56 irreducible k-points) to 9 s (120 irreducible k-points) on 4 vCPUs (AMD EPYC), summing to 24 s.", "Together these used 17 vCPU-minutes."]}}